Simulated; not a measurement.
{"formula": "Pr2Sn2O7", "space_group": "Fd-3m", "property": "infrared spectrum", "method": {"name": "r²SCAN, from the harmonic vibrations at Γ and the Born charges", "program": "our DFT code", "known_error": "In our tests of r²SCAN on 200 measured infrared and Raman lines of 41 crystals, half of the frequencies were within 1.6% and nine in ten within 7%, soft ones worst, but no intensity was compared with a measurement; none of those tests used our PAW files with 4f in the core."}, "notes": ["By symmetry, the optical modes are A1g + Eg + 4T2g, seen in Raman spectra alone; 7T1u, seen in infrared spectra alone; and 3A2u + 3Eu + 2T1g + 4T2u, seen in neither.", "Only a few kinds of bond are examined in naming a mode's motion, so it may also stretch others.", "The lines are at their harmonic, transverse frequencies. Stability away from Γ wasn't calculated. Intensities are areas, averaged over directions and for a mole of the formula as it's written. A relative one has the largest as 100, and is null where symmetry forbids the line. Only the main shares of the kinetic energy are given.", "The values leave out spin–orbit coupling.", "The remaining notes are on the crystal's structure and ground state.", "Pr is calculated as trivalent, with its 4f electrons held in the core, so their moment and levels are left out. Its PAW file is pslibrary's, regenerated with an added f projector that was set by agreement with VASP.", "Pr's filled 4f level can really lie above the anions' bands, and narrow the gap greatly.", "The gap in r²SCAN is usually too narrow, unless a real 4f level lies inside it.", "The ground state's values with spin–orbit coupling are our DFT code's without it, plus the changes that VASP finds in r²SCAN, since our DFT code can't add it with our PAW files that hold 4f electrons in the core."], "structure": {"origin_choice": 2, "cell": {"a": 10.671}, "sites": [["Pr", "16c", 0, 0, 0], ["Sn", "16d", 0.5, 0.5, 0.5], ["O", "8a", 0.125, 0.125, 0.125], ["O", "48f", 0.4187, 0.125, 0.125]], "relaxed_in": "r²SCAN", "starting_structure": "a calculated one from the Materials Project"}, "values": {"infrared_active_lines": 7, "strongest_line_cm-1": 356, "its_intensity_km_per_mol": 5060, "total_intensity_km_per_mol": 8881, "highest_polar_longitudinal_frequency_cm-1": 659, "lines": [{"frequency_cm-1": 64, "symmetry": "T2u", "relative_intensity": null, "raman_active": false, "kinetic_energy": "Pr 98%"}, {"frequency_cm-1": 100, "symmetry": "Eu", "relative_intensity": null, "raman_active": false, "kinetic_energy": "Pr 74%, Sn 22%"}, {"frequency_cm-1": 107, "symmetry": "T1u", "relative_intensity": 5, "raman_active": false, "kinetic_energy": "Sn 47%, Pr 44%"}, {"frequency_cm-1": 142, "symmetry": "T1u", "relative_intensity": 5, "raman_active": false, "kinetic_energy": "Pr 87%"}, {"frequency_cm-1": 158, "symmetry": "T2u", "relative_intensity": null, "raman_active": false, "kinetic_energy": "Sn 88%"}, {"frequency_cm-1": 193, "symmetry": "Eu", "relative_intensity": null, "raman_active": false, "kinetic_energy": "Sn 39%, O 37%, Pr 24%"}, {"frequency_cm-1": 207, "symmetry": "T1u", "relative_intensity": 28, "raman_active": false, "kinetic_energy": "Sn 60%, O 33%"}, {"frequency_cm-1": 252, "symmetry": "T1g", "relative_intensity": null, "raman_active": false, "kinetic_energy": "O 100%"}, {"frequency_cm-1": 252, "symmetry": "A2u", "relative_intensity": null, "raman_active": false, "kinetic_energy": "Sn 82%, Pr 16%"}, {"frequency_cm-1": 281, "symmetry": "T2u", "relative_intensity": null, "raman_active": false, "kinetic_energy": "O 94%"}, {"frequency_cm-1": 281, "symmetry": "A2u", "relative_intensity": null, "raman_active": false, "kinetic_energy": "Pr 83%, Sn 17%"}, {"frequency_cm-1": 308, "symmetry": "T2g", "relative_intensity": null, "raman_active": true, "kinetic_energy": "O 100%"}, {"frequency_cm-1": 319, "symmetry": "T1u", "relative_intensity": 7, "raman_active": false, "kinetic_energy": "O 80%, Sn 15%"}, {"frequency_cm-1": 343, "symmetry": "Eg", "relative_intensity": null, "raman_active": true, "kinetic_energy": "O 100%"}, {"frequency_cm-1": 356, "symmetry": "T1u", "relative_intensity": 100, "raman_active": false, "kinetic_energy": "O 70%, Sn 23%"}, {"frequency_cm-1": 384, "symmetry": "Eu", "relative_intensity": null, "raman_active": false, "kinetic_energy": "O 58%, Sn 40%", "motion": "stretches Sn–O"}, {"frequency_cm-1": 412, "symmetry": "T1u", "relative_intensity": 0, "raman_active": false, "kinetic_energy": "O 89%"}, {"frequency_cm-1": 416, "symmetry": "T2g", "relative_intensity": null, "raman_active": true, "kinetic_energy": "O 100%"}, {"frequency_cm-1": 454, "symmetry": "A2u", "relative_intensity": null, "raman_active": false, "kinetic_energy": "O 97%"}, {"frequency_cm-1": 486, "symmetry": "A1g", "relative_intensity": null, "raman_active": true, "kinetic_energy": "O 100%"}, {"frequency_cm-1": 504, "symmetry": "T1g", "relative_intensity": null, "raman_active": false, "kinetic_energy": "O 100%", "motion": "stretches Sn–O"}, {"frequency_cm-1": 547, "symmetry": "T2g", "relative_intensity": null, "raman_active": true, "kinetic_energy": "O 100%"}, {"frequency_cm-1": 576, "symmetry": "T1u", "relative_intensity": 31, "raman_active": false, "kinetic_energy": "O 95%", "motion": "stretches Sn–O"}, {"frequency_cm-1": 648, "symmetry": "T2u", "relative_intensity": null, "raman_active": false, "kinetic_energy": "O 96%", "motion": "stretches Sn–O"}, {"frequency_cm-1": 697, "symmetry": "T2g", "relative_intensity": null, "raman_active": true, "kinetic_energy": "O 100%", "motion": "stretches Sn–O"}]}, "ground_state": {"method": "r²SCAN", "program": "our DFT code", "energy_above_hull_meV_per_atom": 0, "magnetic_order_without_4f_moments": "none"}, "notes_on_the_results": {"notes": ["The Born charges, as means over directions and each element's atoms, are 4.09 for Pr, 4.20 for Sn and −2.37 for O. A flat surface's strongest phonon polariton, at which the permittivity is −1, lies at 635 cm⁻¹, and most of its motion is that of lines of higher frequency than the one at 356 cm⁻¹."]}, "run_times": {"this_property": ["Our DFT code, r²SCAN DFPT Γ-point phonons, permittivity and Born charges with their ground state (22 atoms, 3×3×3 k-mesh, 4×4×4 k-mesh for the field's response in a reduced basis): 4.3 min on 16 vCPUs (AMD EPYC)."]}}